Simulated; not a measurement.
{"formula": "Zn2GeSiN4", "space_group": "P2_1", "property": "surface energy and band edges", "of": {"face": "(1 0 0)", "terminations": ["ZnSiN, with N at 0.13 Å beneath it as cut", "N, with ZnGeN at 0.20 Å beneath it as cut"]}, "method": {"name": "r²SCAN on a slab", "program": "dft"}, "notes": ["The cut breaks 6.2 Zn–N (2.03 to 2.06 Å), 3.1 Ge–N (1.86 Å) and 3.1 Si–N (1.75 Å) bonds per nm², for the two new faces together.", "The slab's two sides differ, so its energy and stress are their means, and any pair of numbers is in the order of the terminations.", "The slab is bare and stoichiometric. A learned potential (PET-OMat) chose its cut.", "The remaining notes are on the crystal's structure and ground state.", "The gap in r²SCAN is typically 20 to 30% too narrow, by our tests."], "caution": "Some of these results are doubtful; see the notes after them.", "structure": {"cell": {"a": 5.343, "b": 5.098, "c": 6.342, "beta": 90.25}, "sites": [["Zn", "2a", 0.0787, 0, 0.3721], ["Zn", "2a", 0.4106, 0.5009, 0.8788], ["Ge", "2a", 0.4245, 0.503, 0.3704], ["Si", "2a", 0.0742, -0.0011, 0.8786], ["N", "2a", 0.0573, 0.3423, 0.9035], ["N", "2a", 0.091, 0.4007, 0.3482], ["N", "2a", 0.3864, 0.8991, 0.8603], ["N", "2a", 0.4361, 0.8653, 0.3879]], "relaxed_in": "r²SCAN", "starting_structure": "a calculated one from the Materials Project", "slab": {"atoms": 48, "thickness_A": 16.0, "surface_cell": {"a": 5.1, "b": 6.34, "gamma": 90.0}}}, "values": {"mean_surface_energy_J_per_m2": null, "ionisation_energy_eV": null, "electron_affinity_eV": null}, "ground_state": {"method": "r²SCAN", "program": "dft", "energy_above_hull_meV_per_atom": 6, "magnetic_order": "none"}, "notes_on_the_results": {"notes": ["As cut, the slab has an electric field inside, from a polar cut or from charge that passes between its sides, and it wasn't relaxed. Another termination of this face needn't have one. Such a field tilts a slab's levels, and makes its energy depend on its thickness. So its figures are unreliable, and none is given as a value."], "on_the_method": {"known_error": "None applies, since it gives no value."}}, "run_times": {"this_property": ["The learned potential PET-OMat, first guess at the structure, which DFT may not use (16 atoms): 14 s on 4 vCPUs (AMD EPYC).", "The learned potential PET-OMat, screening and relaxations of candidate slabs, 4 runs (at most 128 atoms): from 1.9 min (1 face) to 10 min (16 faces) on 16 vCPUs (AMD EPYC), summing to 17 min.", "r²SCAN relaxation in a fixed cell (32 atoms, 12 k-points, cell with vacuum, 5 steps): 47 s on 4 vCPUs (AMD EPYC).", "r²SCAN single point, 4 runs: from 9 s (16 atoms, 4×4×4 k-mesh) to 3.7 min (16 atoms, 1,232 k-points) on 4 vCPUs, summing to 6.0 min.", "r²SCAN relaxation in a fixed cell, 5 runs (cell with vacuum): from 12 s (48 atoms, 12 k-points, 4 steps) to 50 s (80 atoms, 15 k-points, 5 steps) on 16 vCPUs, summing to 2.3 min.", "r²SCAN single point, 11 runs: from 10 s (16 atoms, 216 k-points) to 3.5 min (80 atoms, 77 k-points, cell with vacuum) on 16 vCPUs, summing to 9.3 min.", "r²SCAN single point, 5 runs: from 23 s (16 atoms, 72 k-points) to 58 s (16 atoms, 210 k-points) on 4 vCPUs (Intel Xeon), summing to 3.7 min.", "r²SCAN single point with band energies, 3 runs (cell with vacuum): from 36 s (48 atoms, 16 k-points, bands at 28 k-points) to 86 s (80 atoms, 24 k-points, bands at 22 k-points) on 16 vCPUs, summing to 2.8 min.", "r²SCAN single point with band energies, 2 runs (16 atoms, bands at 1 k-point): 21 s (36 k-points) and 25 s (54 k-points) on 4 vCPUs (Intel Xeon).", "HSE06 single point with band energies (16 atoms, 36 k-points, bands at 3 k-points): 40 s on 16 vCPUs (Intel Xeon).", "HSE06 single point, 3 runs (cell with vacuum): from 41 s (32 atoms, 9 k-points) to 81 s (48 atoms, 8 k-points) on 16 vCPUs, summing to 3.0 min.", "Together these used 10 vCPU-hours.", "These runs were for 5 cuts of its faces together."]}}